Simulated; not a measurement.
{"formula": "Y2ScN3", "space_group": "P-3m1", "property": "electronic permittivity and Born charges", "method": {"name": "HSE06 perturbation theory, with the ions held, on the structure from r²SCAN", "program": "dft", "known_error": "In our tests of HSE06 on 19 crystals without moments, the electronic permittivity was typically 2% from the measured one, and at worst 35% too low."}, "notes": ["Those differ slightly, which adds to the error of any difference between the runs, and can by itself fail a check.", "The indices and the reflectance, at normal incidence, hold well below the gap and above the vibrations, and the polarisability is by Clausius and Mossotti's relation. A single permittivity is a mean over directions, and the single index and the reflectance follow from the mean electronic permittivity. The principal indices are listed lowest first, and the birefringence is their spread.", "Tensors have x along a and y in the plane of a and b, and a Born tensor is that of the atom at its site's listed position, with a row for each direction of the field. An element's sites are numbered in the structure's order.", "The structure's stability wasn't tested in HSE06."], "caution": "Some of these results are doubtful; see the notes after them.", "values": {"electronic_permittivity": 8.23, "refractive_index": 2.87, "principal_refractive_indices": [2.865, 2.865, 2.876], "birefringence": 0.011, "reflectance_below_the_gap": 0.233, "electronic_polarisability_Å3_per_formula_unit": 13.7, "electronic_permittivity_tensor": [[8.21, 0, 0], [0, 8.21, 0], [0, 0, 8.27]], "born_charges_e": [{"site": "Y", "mean": 4.18, "tensor": [[4.1, 0, 0], [0, 4.1, 0], [0, 0, 4.33]]}, {"site": "Sc", "mean": 3.87, "tensor": [[4.0, 0, 0], [0, 4.0, 0], [0, 0, 3.6]]}, {"site": "N1", "mean": -4.17, "tensor": [[-4.12, 0, 0], [0, -4.12, 0], [0, 0, -4.28]]}, {"site": "N2", "mean": -4.02, "tensor": [[-4.04, 0, 0], [0, -4.04, 0], [0, 0, -3.99]]}]}, "structure": {"cell": {"a": 3.373, "c": 8.256}, "sites": [["Y", "2d", "1/3", "2/3", 0.3266], ["Sc", "1a", 0, 0, 0], ["N", "1b", 0, 0, 0.5], ["N", "2d", "1/3", "2/3", 0.8458]], "relaxed_in": "r²SCAN", "starting_structure": "a calculated one from the Open Quantum Materials Database"}, "ground_state": {"method": "r²SCAN", "program": "dft", "energy_above_hull_meV_per_atom": 51, "magnetic_order": "none"}, "notes_on_the_results": {"notes": ["The field's first k-mesh was too coarse, so HSE06's response is from a finer one.", "Where the gap without exact exchange is narrow or closed, as it is here, HSE06's electronic permittivity can be far off.", "The remaining notes are on the crystal's structure and ground state.", "In r²SCAN, a gap as narrow as this crystal's is often half the real one, or less."]}, "run_times": {"this_property": ["HSE06 single point (6 atoms, 144 k-points): 11 s on 16 vCPUs (AMD EPYC).", "HSE06 DFPT permittivity and Born charges with their ground state (6 atoms, 144 k-points): 3.9 min on 16 vCPUs (AMD EPYC).", "r²SCAN DFPT permittivity and Born charges with their ground state (6 atoms, 144 k-points): 39 s on 4 vCPUs (AMD EPYC).", "r²SCAN DFPT permittivity and Born charges with their ground state (6 atoms, 243 k-points, 1,125-point k-mesh for the density and further k-points of its own for the field's response): 1.8 min on 4 vCPUs (AMD EPYC).", "HSE06 DFPT permittivity and Born charges with their ground state (6 atoms, 500 k-points, further k-points of its own for the field's response): 59 s on 32 vCPUs (AMD EPYC).", "Together these used 1.8 vCPU-hours."]}}